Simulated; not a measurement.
{"step": "cyclo[C(CCH)CCHCHCHCH]* → cyclo[C(C)CCHCHCHCH]* + CH*", "face": "Ru(10-15)", "about": "Part of a network of reactions for the thermal atomic layer deposition of Ru on itself. The slab was cut from the crystal at rev-vdW-DF2's lattice (a = 2.711, c = 4.276 Å), and is 7.2 Å thick, with its lowest 50% of atoms held. It has narrow (0001) terraces, between steps of both close-packed sorts. In rev-vdW-DF2's tests of this slab with Cl, CO and an adatom, a finer k-mesh than the energies' moved an energy of adsorption by up to 0.01 eV (0.6%), a wider cell (where the site was the same) by 0.01 eV (0.6%), and more held layers by 0.13 eV (7.0%), where the percentages are of those energies' mean size.", "method": "Plane-wave PAW DFT in our DFT code. rev-vdW-DF2 made the structures and vibrations, from starts that learned potentials proposed, and r²SCAN+rVV10, optB88-vdW and RPBE are single points on those structures. optB88-vdW is close kin to rev-vdW-DF2, so their agreement shows little, and RPBE has no dispersion, so it binds large fragments too weakly. A star marks what is adsorbed. Each fragment is alone in its cell on a clean face, where a film that grows is crowded and rough. Energies are electronic, with no zero-point energy unless they say so. The slab is Ru80, with its lowest 40 atoms held, in a cell of 1.35 nm² by 22.5 Å, with a dipole correction. Its k-mesh is 2×2 shifted for structures and 3×3 for energies, which are extrapolated from a Gaussian smearing of 0.2 eV. Each energy had a search for lower electronic states. rev-vdW-DF2's also tested for a magnet, and the other methods have spin only where it found one. Wavenumbers are with the slab held still, so by the reduced mass the stretch of a bond to one of its atoms is too low, by up to about half where that atom is much the lighter. Reactants and products are each at their lowest found, and apart, from runs that aren't among those timed here. Atoms count as bonded within 1.22 times the sum of their covalent radii plus 0.1 Å, and hollows of different stacking aren't told apart.", "search": "The learned potential PET-MAD began 18 scans and 40 guesses with the bonds half made, and refined the lowest, which it also tried at 24 other places. Another learned potential climbed from 32 copies of the lowest tops. DFT tried 1 of the lowest paths, and a lower one may exist. Moves between sites and conformers are taken to be faster than the step. One calculator jumped between all these structures, which is the likely cause of any warning on its trajectory's energy.", "known_errors": ["Against 15 barriers of small molecules on Ru, Rh, Ir and NiAl, derived from measurements (three are those of functionals that match molecular beams, one of them RPBE), the mean absolute error was 0.41 eV (46% of the mean size) in rev-vdW-DF2, 0.50 (55%) in r²SCAN+rVV10, 0.35 (39%) in optB88-vdW and 0.16 (18%) in RPBE. On average rev-vdW-DF2 put the 7 from the gas 0.56 eV (77%) too low, the 5 splittings on the surface 0.29 eV (31%) too low and the 3 recombinations 0.28 eV (22%) too high. In rev-vdW-DF2, 29 differences between them of over 0.2 eV (0.87 on average) were 58% off, and 86% had the right sign. So rev-vdW-DF2 missed our pass mark (0.2 eV and 25%, with differences under 50% off and 85% right in sign). RPBE met it. Trends between faces are barely tested. No measured case had a halogen, a precursor or a large ligand, or was on Mo or a silicide.", "A random 162 steps were searched again on PET-MAD alone, about three times as hard and from another seed. In rev-vdW-DF2 its top was over 0.1 eV lower (about 14% of a typical barrier) in 24, and that much higher in 11. Only 10 of the lower ones were converged saddles that lead to the products, and those were at most 0.5 eV lower.", "As a test of the program alone, VASP made r²SCAN+rVV10 single points on the same structures for 1099 steps of smaller fragments without spin. Its barriers differed from our DFT code's by a mean 0.004 eV (0.6% of their mean size), and by at most 0.03."], "outcome": "The top is a saddle that was converged on DFT's forces, with a negative curvature along its mode. DFT relaxations from its two sides gave the structures before and after it. Those could stop at 0.05 eV/Å, so either may be a shelf and no true minimum.", "top_above_the_reactants_eV": {"rev-vdW-DF2": 0.98, "r²SCAN+rVV10": 0.96, "optB88-vdW": 1.03, "RPBE": 1.01, "range": "0.07 eV, 7% of their mean size (0.07 eV without RPBE)"}, "reaction_energy_eV": {"rev-vdW-DF2": -0.31, "r²SCAN+rVV10": -0.43, "optB88-vdW": -0.2, "RPBE": -0.3, "range": "0.23 eV, 74% of their mean size (0.23 eV without RPBE)", "signs": "agree"}, "rates": {"about": "By transition-state theory, at kT/h over the highest in free energy of the top and the two sides, with no tunnelling, diffusion or count of equivalent paths. Where two fragments meet, a constant is per site, and is to be multiplied by both coverages. The adsorbate's atoms vibrate harmonically on a rigid slab, with imaginary modes and those under 50 cm⁻¹ raised to that, which understates the entropy of what is loosely bound.", "°C": [200, 300, 400], "forward": {"rev-vdW-DF2_zero_point_change_to_the_top_eV": -0.06, "rev-vdW-DF2_prefactor_over_the_top_at_300_°C_per_s": "7.3e+12", "log10_rate_constant_per_s": {"rev-vdW-DF2": [3.0, 4.8, 6.1], "r²SCAN+rVV10": [3.2, 4.9, 6.2], "optB88-vdW": [2.4, 4.3, 5.6], "RPBE": [2.7, 4.6, 5.8], "range": [0.8, 0.6, 0.6], "range_without_RPBE": [0.8, 0.6, 0.6]}}, "backward": {"rev-vdW-DF2_zero_point_change_to_the_top_eV": 0.0, "rev-vdW-DF2_prefactor_over_the_top_at_300_°C_per_s": "5.8e+12", "log10_rate_constant_per_s": {"rev-vdW-DF2": [-0.9, 1.5, 3.2], "r²SCAN+rVV10": [-2.1, 0.5, 2.4], "optB88-vdW": [-0.4, 1.9, 3.5], "RPBE": [-1.1, 1.3, 3.0], "range": [1.7, 1.4, 1.1], "range_without_RPBE": [1.7, 1.4, 1.1]}}}, "in_rev-vdW-DF2": {"apart": {"cyclo[C(CCH)CCHCHCHCH]*": "C to 2 Ru; C to 3 Ru (×2); C to 1 Ru (×5)", "CH*": "C to 4 Ru", "cyclo[C(C)CCHCHCHCH]*": "C to 3 Ru; C to 1 Ru (×5); C to 2 Ru"}, "along_the_path": {"before": {"eV_against_the_top_on_the_structures_mesh": -0.99, "parting_C1–C3_Å": 1.46, "bonded": "C to 2 Ru; C to 3 Ru (×2); C to 1 Ru (×5)"}, "top": {"eV_against_the_top_on_the_structures_mesh": 0.0, "parting_C1–C3_Å": 2.06, "bonded": "C to 2 Ru; C to 3 Ru (×2); C to 1 Ru (×5)"}, "after": {"eV_against_the_top_on_the_structures_mesh": -1.26, "parting_C1–C3_Å": 3.09, "bonded": "C to 4 Ru; C to 3 Ru (×2); C to 1 Ru (×5)"}}, "at_the_top": {"bonds_to_the_slab_Å": {"C1–Ru(s)": [1.94, 2.01], "C3–Ru(s)": [1.98, 2.12, 2.13], "C4–Ru(s)": [2.27], "C5–Ru(s)": [2.04, 2.38, 2.52], "C6–Ru(s)": [2.38], "C8–Ru(s)": [2.13], "C10–Ru(s)": [2.43], "C12–Ru(s)": [2.12]}, "own_bonds_Å": {"C3–C4": 1.46, "C4–C5": 1.47, "C5–C6": 1.45, "C6–C8": 1.45, "C8–C10": 1.44, "C4–C12": 1.46, "C10–C12": 1.44}, "bader_charge_e": -1.38, "bader_charges_e": {"C1": -0.43, "C3": -0.43, "C4": -0.07, "C5": -0.26, "C6": -0.12, "C8": -0.13, "C10": -0.1, "C12": -0.12}, "work_function_eV": {"clean": 4.87, "with_it": 4.38}, "d_band_centre_of_the_bonded_atoms_when_clean_eV": -1.45, "largest_move_of_a_slab_atom_Å": 0.2, "wavenumbers_cm-1": "351i 137 203 252 263 301 356 376 430 468 479 513 569 596 618 629 676 709 758 772 809 845 856 927 946 989 1099 1115 1181 1225 1296 1322 1365 1398 2987 3001 3023 3067 3090", "structure_Å": "C1 0.00 0.00 0.55; H2 -0.55 0.24 1.47; C3 -0.88 -1.81 0.11; C4 -0.18 -2.91 0.77; C5 -0.71 -4.25 0.48; C6 0.03 -5.40 0.94; H7 -0.53 -6.33 1.13; C8 1.27 -5.26 1.68; H9 1.58 -6.08 2.34; C10 1.76 -3.94 1.95; H11 2.58 -3.83 2.66; C12 1.00 -2.76 1.62; H13 1.12 -1.86 2.23; Ru(s) -0.54 -0.31 -1.36; Ru(s) 1.81 -0.05 -0.14; Ru(s) -0.17 -3.02 -1.49; Ru(s) -2.72 -1.90 -0.63; Ru(s) 0.07 -5.71 -1.42; Ru(s) -2.36 -4.58 -0.68; Ru(s) 2.45 -5.44 -0.09; Ru(s) 2.24 -2.71 -0.10"}}, "run_times": ["a search for a fragment's poses with the learned potential PET-MAD (93 atoms): 1,046 s on 16 vCPUs (Intel Xeon).", "a search for a step's saddles with the learned potential PET-MAD (93 atoms): 720 s on 16 vCPUs (Intel Xeon).", "rev-vdW-DF2 search for a saddle and its ends in our DFT code, with the learned potential PET-MAD choosing the steps (93 atoms): 586 s on 16 vCPUs (AMD EPYC).", "rev-vdW-DF2 relaxation of a slab in our DFT code (80 atoms): 45 s on 16 vCPUs (AMD EPYC).", "rev-vdW-DF2 single point on a slab in our DFT code, with a search for lower electronic states, 3 runs (80 to 93 atoms): 29 to 806 s each on 16 vCPUs (AMD EPYC, Intel Xeon).", "r²SCAN+rVV10 single point on a slab in our DFT code, with a search for lower electronic states, 2 runs (80 to 93 atoms): 156 to 876 s each on 16 vCPUs (AMD EPYC, Intel Xeon).", "optB88-vdW single point on a slab in our DFT code, with a search for lower electronic states, 2 runs (80 to 93 atoms): 54 to 59 s each on 16 vCPUs (AMD EPYC).", "RPBE single point on a slab in our DFT code, with a search for lower electronic states, 2 runs (80 to 93 atoms): 37 to 127 s each on 16 vCPUs (AMD EPYC, Intel Xeon).", "searches for saddles and their ends with a learned potential, and not DFT (93 atoms): 20 s on one shared H100.", "rev-vdW-DF2 force constants of an adsorbate by finite differences in our DFT code, 3 runs (93 atoms): 546 to 908 s each on 16 vCPUs (AMD EPYC, Intel Xeon)."]}